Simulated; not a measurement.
{"formula": "Na2NiPuO6", "space_group": "P2_1/c", "property": "effective masses", "method": {"name": "r²SCAN+U without spin–orbit coupling or phonons, as the bare bands' conductivity masses, averaged over each edge's carriers at 300 K", "program": "The DFT code and BoltzTraP2 26.3.1", "known_error": "We have no test on magnets or on bands as narrow as its electrons', whose masses depend strongly on the functional and the U, and whose real carriers often hop as small polarons."}, "notes": ["A carrier's mass is the harmonic mean over directions.", "The distance to the next band is the least at one k-point, among the states within 0.1 eV of the edge.", "A density-of-states mass is that of one band with both spins which would hold as many carriers.", "The moments are held in their order, which a real crystal may have lost at 300 K. Another order, even of nearly the same energy, can halve or double a heavy mass.", "These masses can depend strongly on the U, and with the same U two codes differed by a quarter in one of our tests. Real carriers in such a crystal may hop as small polarons, which are left out.", "In reality an actinide's 5f bands are much changed by spin–orbit coupling and by correlation, which are left out, so the figures for any edge that is made of them are only a rough guide.", "Coordinates of k are in the reciprocal axes of the conventional cell.", "The remaining notes are on the crystal's structure and ground state.", "A partly filled 5f shell has several states in r²SCAN, and a calculation can end in one that is up to 0.1 eV per atom above the lowest, with another gap and another ranking of the magnetic orders.", "r²SCAN puts the filled 5f levels of plutonium too high and the empty ones too low, so the real gap may be much wider than r²SCAN's, as it was by 1.5 to 2 eV in our tests of three dioxides.", "r²SCAN+U can choose the wrong magnetic order, or give one to a crystal that really has none."], "caution": "Some of these results are doubtful; see the notes after them.", "values": {"electron_mass_mₑ": 7.0, "electron_masses_by_direction_mₑ": {"at 12° from a": 6.0, "along b": 7.0, "at 12° from the normal to the ab plane": 8.2}, "electron_density_of_states_mass_mₑ": 9.8, "effective_density_of_conduction_states_at_300_K_per_cm3": 7.7e+20, "conduction_bottom_at": "near k = (0.09, 0.01, −0.56)", "distance_to_the_next_conduction_band_of_its_spin_eV": 0.0, "distance_to_the_conduction_bottom_of_the_other_spin_eV": 1.15, "hole_mass_mₑ": 1.9, "hole_masses_by_direction_mₑ": {"normal to the bc plane": 1.6, "along b": 1.9, "along c": 2.4}, "hole_density_of_states_mass_mₑ": 1.4, "effective_density_of_valence_states_at_300_K_per_cm3": 4.1e+19, "valence_top_at": "zone-boundary point k = (0.5, 0, −1)", "distance_to_the_next_valence_band_of_its_spin_eV": 0.0, "distance_to_the_valence_top_of_the_other_spin_eV": 0.39}, "structure": {"cell": {"a": 5.492, "b": 5.464, "c": 9.415, "beta": 125.82}, "sites": [["Na", "4e", 0.2422, 0.0325, 0.7458], ["Ni", "2a", 0, 0, 0], ["Pu", "2d", 0.5, 0, 0.5], ["O", "4e", 0.1609, 0.2212, 0.4591], ["O", "4e", 0.2571, 0.722, 0.4568], ["O", "4e", 0.3195, 0.0232, 0.2412]], "relaxed_in": "r²SCAN+U (U = 2.4 eV on Ni)", "starting_structure": "a calculated one from the Alexandria database"}, "ground_state": {"method": "r²SCAN+U", "program": "dft", "energy_above_hull_meV_per_atom": 77, "magnetic_order": "ferromagnetic", "kind_of_order_is_decided_in_this_method": false}, "notes_on_the_results": {"notes": ["HSE06 puts the conduction bottom near k = (0.25, 0.25, −0.75), so the electrons' masses may differ from these.", "The gap of these bands, 0.38 eV, is well under HSE06's, 1.33, so their edges may be other states than the real ones, or have other shapes.", "The real crystal may be a metal, without these band edges.", "The remaining notes are on the crystal's structure and ground state.", "The ground state's moments on plutonium are the spins alone, without the orbital moments that spin–orbit coupling brings. The real moments on plutonium, and their order, may be quite different, or they may vanish.", "The magnetic order is undecided, since the lowest states are too close to rank with confidence.", "The gap depends on the order: in r²SCAN+U and on the same k-points, another state, with opposed spins and no net moment, has a gap that is 0.18 eV wider."]}, "run_times": {"this_property": ["r²SCAN+U single point with band energies, 7 runs (20 atoms, 200 k-points, spin-polarised): from 68 s (bands at 74 k-points) to 2.1 min (bands at 320 k-points) on 16 vCPUs (Intel Xeon), summing to 10 min.", "BoltzTraP2, band interpolation and Boltzmann transport (20 atoms, 8 bands, 634 irreducible k-points): 45 s on 4 vCPUs (AMD EPYC).", "Together these used 2.8 vCPU-hours."]}}